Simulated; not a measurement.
{"formula": "SrCa3Sn4O12", "space_group": "Pm", "property": "orbital make-up of the electronic states", "method": {"name": "r²SCAN, with Löwdin's projections of the states", "program": "our DFT code", "known_error": "In our tests on 61 crystals, our DFT code and VASP agreed within 0.05 eV on a centre and 1 point on a share nine times in ten, but another choice of orbitals often changes a share by 10 to 60% of itself, and typically moves a centre by 0.1 eV, or by 0.3 for an early metal's d and 0.7 for a metal's p."}, "notes": ["Our DFT code projects the states on free atoms' orbitals, made orthogonal by Löwdin's method, and our own script averages over energy, so counts and shares are approximate.", "A shell's centre is the mean energy of the middle 80% of its filled states, over all its element's atoms, and its marks are the means around their 10% and 90% points. Its count includes its share of the bonds, so a formally empty shell has one too.", "What a shell has below the lowest energy that is counted, as in the 2s bands of N, O and F, is left out, so its count can be short.", "Energies are from the valence-band top, and states are counted down to −12 eV, or −17 for Sn 5s. A shell may have gaps between its marks, so its centre is a mean and needn't be a level. Weight in a distant band can pull a mark far out, and the centre too.", "The shares of the highest filled and the lowest empty state are means over any states that are degenerate with them. Those within 0.3 eV can differ, since a flatter band nearby can outweigh that state.", "The rest of the states lies in shells that aren't named, such as most elements' outer s, or in no orbital, as between the atoms. At the lowest empty state it is so large that the named shells are a poor description. Most metals' empty p shells aren't projected on, so their neighbours' counts and shares take in part of that weight.", "The empty d shells of Sr and Ca are projected on for the shares, and not for the counts.", "The d shells of Sr and Ca are wide enough to take in part of the neighbours' states, so their weight in the filled states can be too high.", "These states are calculated without spin–orbit coupling, which would split Sn 5p.", "The remaining notes are on the crystal's structure and ground state.", "The gap in r²SCAN is typically 20 to 30% too narrow, by our tests."], "structure": {"cell": {"a": 5.567, "b": 7.949, "c": 5.7, "beta": 90.04}, "sites": [["Sr", "1a", -0.0007, 0, 0.0026], ["Ca", "1a", 0.474, 0, 0.4919], ["Ca", "1b", 0.5001, 0.5, 0.5897], ["Ca", "1b", 0.9777, 0.5, 0.0977], ["Sn", "2c", 0.4888, 0.2528, 0.0423], ["Sn", "2c", 0.9898, 0.252, 0.5448], ["O", "1a", 0.5668, 0, 0.0809], ["O", "1a", 0.8897, 0, 0.561], ["O", "1b", 0.0889, 0.5, 0.5109], ["O", "1b", 0.3877, 0.5, 1.0008], ["O", "2c", 0.1962, 0.2086, 0.2527], ["O", "2c", 0.2927, 0.1997, 0.7427], ["O", "2c", 0.6938, 0.305, 0.3367], ["O", "2c", 0.7903, 0.3024, 0.8414]], "relaxed_in": "r²SCAN", "starting_structure": "a calculated one from the Materials Project"}, "values": {"filled_shells": {"Sn 5s": {"electrons_per_atom": 0.6, "centre_eV": -6.28, "lower_mark_eV": -10.1, "upper_mark_eV": -3.8}, "Sn 5p": {"electrons_per_atom": 0.9, "centre_eV": -3.43, "lower_mark_eV": -5.2, "upper_mark_eV": -1.8}, "O 2p": {"electrons_per_atom": 5.2, "centre_eV": -1.56, "lower_mark_eV": -4.5, "upper_mark_eV": -0.3}}, "shares_within_0.3_eV_of_the_valence_band_top_percent": {"O 2p": 95, "Ca 3d": 2, "Sr 4d": 1, "the rest": 2}, "shares_within_0.3_eV_of_the_conduction_band_bottom_percent": {"Sn 5s": 39, "O 2p": 24, "Sn 5p": 1, "the rest": 36}, "shares_of_the_highest_filled_state_percent": {"O 2p": 96, "Sr 4d": 1, "Ca 3d": 1, "the rest": 2}, "shares_of_the_lowest_empty_state_percent": {"Sn 5s": 38, "O 2p": 22, "the rest": 40}}, "ground_state": {"method": "r²SCAN", "program": "our DFT code", "energy_above_hull_meV_per_atom": 8, "magnetic_order": "none"}, "run_times": {"this_property": ["Our DFT code, r²SCAN single point with density of states, 2 runs (20 atoms, 100 k-points, 700-point k-mesh for the density of states): 68 to 76 s each on 16 vCPUs (AMD EPYC).", "Of these, the runs added for the analysis of the shells (methods run: r²SCAN) used 18 vCPU-minutes.", "Of these, the runs added for the analysis of the band edges (methods run: r²SCAN) used 20 vCPU-minutes.", "A calculation may also rest on runs that weren't added for it."]}}